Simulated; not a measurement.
{"formula": "ZrCoSi2", "space_group": "Immm", "property": "orbital make-up of the electronic states", "method": {"name": "r²SCAN, with Löwdin's projections of the states", "program": "our DFT code", "known_error": "In our tests on 61 crystals, our DFT code and VASP agreed within 0.05 eV on a centre and 1 point on a share nine times in ten, but another choice of orbitals often changes a share by 10 to 60% of itself, and typically moves a centre by 0.1 eV, or by 0.3 for an early metal's d and 0.7 for a metal's p."}, "notes": ["Our DFT code projects the states on free atoms' orbitals, made orthogonal by Löwdin's method, and our own script averages over energy, so counts and shares are approximate.", "A shell's centre is the mean energy of the middle 80% of its filled states, over all its element's atoms, and its marks are the means around their 10% and 90% points. Its count includes its share of the bonds, so a formally empty shell has one too.", "Energies are from the Fermi level, and states are counted down to −12 eV, or −17 for Zr 4d and Si 3p. A shell may have gaps between its marks, so its centre is a mean and needn't be a level. Weight in a distant band can pull a mark far out, and the centre too.", "Densities of states are of both spins, and are converged to about 5%, except beside narrow peaks and in dips. Those at the Fermi level are averaged over about 0.1 eV, so beside a steep edge they take in its tail.", "The rest of the states lies in shells that aren't named, such as most elements' outer s, or in no orbital, as between the atoms. Most metals' empty p shells aren't projected on, so their neighbours' counts and shares take in part of that weight.", "The remaining notes are on the crystal's structure and ground state.", "r²SCAN puts the magnetic metals Cr, Fe and Co too low in energy beside many of their compounds, so one that has been made can seem unstable, most of all where that element is among its competing phases."], "structure": {"cell": {"a": 3.862, "b": 8.102, "c": 14.879}, "sites": [["Zr", "4g", 0, 0.2324, 0], ["Zr", "4i", 0, 0, 0.2055], ["Co", "8l", 0, 0.2488, 0.3542], ["Si", "4i", 0, 0, 0.4182], ["Si", "4j", 0.5, 0, 0.0771], ["Si", "8l", 0, 0.3359, 0.2004]], "relaxed_in": "r²SCAN", "starting_structure": "a calculated one from the Alexandria database"}, "values": {"filled_shells": {"Zr 4d": {"electrons_per_atom": 3.2, "centre_eV": -2.94, "lower_mark_eV": -7.5, "upper_mark_eV": -0.7}, "Co 3d": {"electrons_per_atom": 8.1, "centre_eV": -2.27, "lower_mark_eV": -4.2, "upper_mark_eV": -1.0}, "Si 3p": {"electrons_per_atom": 2.9, "centre_eV": -4.07, "lower_mark_eV": -8.0, "upper_mark_eV": -1.4}}, "states_at_the_fermi_level_per_eV_per_atom": 0.3, "mean_states_per_eV_per_atom_in_ranges_from_the_fermi_level": {"−1.5 to 0 eV": 0.55, "−0.3 to 0 eV": 0.34, "0 to 0.3 eV": 0.33, "0 to 1.5 eV": 0.39}, "shares_at_the_fermi_level_percent": {"Co 3d": 39, "Zr 4d": 34, "Si 3p": 17, "the rest": 9}, "states_at_the_fermi_level_per_eV_per_atom_of_its_element": {"Zr 4d": 0.41, "Co 3d": 0.46, "Si 3p": 0.1}}, "ground_state": {"method": "r²SCAN", "program": "our DFT code", "energy_above_hull_meV_per_atom": 34, "magnetic_order": "none"}, "notes_on_the_results": {"notes": ["Within 1.5 eV of the Fermi level the density of states, per eV and atom and averaged over about 0.1 eV, is highest (1.12) at the lower end of that range. Within 1.5 eV of the Fermi level it is lowest (0.29) at +0.65 eV."]}, "run_times": {"this_property": ["Our DFT code, r²SCAN single point with density of states (16 atoms, 10×10×10 k-mesh, 18×18×18 k-mesh for the density of states): 1.9 min on 16 vCPUs (AMD EPYC)."]}}